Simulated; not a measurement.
{"series": "Permittivity and gap: rutile TiO₂ with 1 Si for Ti in 8 formula units, as a (hkl) film clamped to the lattice of IrO₂", "what_changes": "the film's plane", "about": "These values are gathered from the members' own records, and the series may have further members that aren't given here. A pair of members is compared in the methods that have both. The methods disagree on it if two put it in opposite orders, each by more than any stated margin, and it's otherwise too close to tell if one is within that margin. Signs are counted likewise. A percentage is null where the mean size is within the margin. Agreement between methods doesn't show that they're right.", "quantities": [{"quantity": "1000 over the static permittivity normal to the film", "methods_and_checks": ["DFT in VASP at 0 K, in small ordered cells, from structures that the learned potential PET-MAD proposed. Each functional has its own relaxations. A ferroelectric cell's permittivity is that of one frozen domain. So a dopant or strain that makes it more polar can lower it here, and yet raise it at room temperature, by bringing the Curie point nearer. No such permittivity has a check against measurements. Of the checks against measurements that bear on such cells, r²SCAN+rVV10 passed 1 and missed 4, as the members' records say. It missed the check of changes with doping and alloying. A doped cell is one arrangement in one shape of cell, either of which can decide the sign of a change. Undoped rutile TiO₂ is much too soft here. Its permittivity in r²SCAN+rVV10 is about 270 along a and 440 along c, against a measured 90 and 167 at room temperature, and 115 and 251 at 4 K (Samara and Peercy). So it probably turns polar too readily with strain or dopants. In PBEsol even the stress-free crystal distorts, by its vibration at (½, ½, ¼), which the real one doesn't."], "members": [{"member": "(101)", "r²SCAN+rVV10": 8.8, "PBEsol": 7.1, "LDA": 8.7}, {"member": "(110)", "note": "By formal charges, its ions' shifts give a polarisation in µC/cm² of 47.9 in r²SCAN+rVV10, 50.3 in PBEsol and 48.3 in the LDA. Its own record lists a doubt.", "r²SCAN+rVV10": 16.1, "PBEsol": 16.4, "LDA": 16.2}], "agreement": {"margin": 0.4, "all methods": {"on_each_member's_sign": {"agree": 2, "disagree": 0}, "on_each_pair's_order": {"agree": 1, "disagree": 0}}, "PBEsol against r²SCAN+rVV10": {"on_each_member's_sign": {"agree": 2, "disagree": 0}, "on_each_pair's_order": {"agree": 1, "disagree": 0}, "mean_difference": -0.7, "mean_absolute_difference_as_percent_of_the_mean_size": 8.0, "mean_absolute_difference_in_changes_between_members_as_percent_of_their_mean_size": 27.4}, "LDA against r²SCAN+rVV10": {"on_each_member's_sign": {"agree": 2, "disagree": 0}, "on_each_pair's_order": {"agree": 1, "disagree": 0}, "mean_difference": 0.0, "mean_absolute_difference_as_percent_of_the_mean_size": 0.8, "mean_absolute_difference_in_changes_between_members_as_percent_of_their_mean_size": 2.7}}}, {"quantity": "1000 over the mean static permittivity", "methods_and_checks": ["DFT in VASP at 0 K, in small ordered cells, from structures that the learned potential PET-MAD proposed. Each functional has its own relaxations. A ferroelectric cell's permittivity is that of one frozen domain. So a dopant or strain that makes it more polar can lower it here, and yet raise it at room temperature, by bringing the Curie point nearer. No such permittivity has a check against measurements. Of the checks against measurements that bear on such cells, r²SCAN+rVV10 passed 1 and missed 4, as the members' records say. It missed the check of changes with doping and alloying. A doped cell is one arrangement in one shape of cell, either of which can decide the sign of a change. Undoped rutile TiO₂ is much too soft here. Its permittivity in r²SCAN+rVV10 is about 270 along a and 440 along c, against a measured 90 and 167 at room temperature, and 115 and 251 at 4 K (Samara and Peercy). So it probably turns polar too readily with strain or dopants. In PBEsol even the stress-free crystal distorts, by its vibration at (½, ½, ¼), which the real one doesn't."], "members": [{"member": "(101)", "r²SCAN+rVV10": 9.9, "PBEsol": 8.9, "LDA": 10.2}, {"member": "(110)", "note": "By formal charges, its ions' shifts give a polarisation in µC/cm² of 47.9 in r²SCAN+rVV10, 50.3 in PBEsol and 48.3 in the LDA. Its own record lists a doubt.", "r²SCAN+rVV10": 17.6, "PBEsol": 18.6, "LDA": 18.3}], "agreement": {"margin": 0.4, "all methods": {"on_each_member's_sign": {"agree": 2, "disagree": 0}, "on_each_pair's_order": {"agree": 1, "disagree": 0}}, "PBEsol against r²SCAN+rVV10": {"on_each_member's_sign": {"agree": 2, "disagree": 0}, "on_each_pair's_order": {"agree": 1, "disagree": 0}, "mean_difference": 0.0, "mean_absolute_difference_as_percent_of_the_mean_size": 7.3, "mean_absolute_difference_in_changes_between_members_as_percent_of_their_mean_size": 26.0}, "LDA against r²SCAN+rVV10": {"on_each_member's_sign": {"agree": 2, "disagree": 0}, "on_each_pair's_order": {"agree": 1, "disagree": 0}, "mean_difference": 0.5, "mean_absolute_difference_as_percent_of_the_mean_size": 3.6, "mean_absolute_difference_in_changes_between_members_as_percent_of_their_mean_size": 5.2}}}, {"quantity": "the permittivity between fields of ±1 MV/cm normal to the film", "methods_and_checks": ["DFT in VASP at 0 K, in small ordered cells, from structures that the learned potential PET-MAD proposed. Each functional has its own relaxations. Of the checks against measurements that bear on such cells, r²SCAN+rVV10 passed none and missed 1, as the members' records say. A doped cell is one arrangement in one shape of cell, either of which can decide the sign of a change."], "members": [{"member": "(101)", "r²SCAN+rVV10": 110.0, "PBEsol": 129.0, "LDA": 110.0}, {"member": "(110)", "note": "Its own record lists a doubt.", "r²SCAN+rVV10": 61.8, "PBEsol": 60.9, "LDA": 61.7}], "agreement": {"margin": 3.3, "all methods": {"on_each_member's_sign": {"agree": 2, "disagree": 0}, "on_each_pair's_order": {"agree": 1, "disagree": 0}}, "PBEsol against r²SCAN+rVV10": {"on_each_member's_sign": {"agree": 2, "disagree": 0}, "on_each_pair's_order": {"agree": 1, "disagree": 0}, "mean_difference": 9.05, "mean_absolute_difference_as_percent_of_the_mean_size": 11.6, "mean_absolute_difference_in_changes_between_members_as_percent_of_their_mean_size": 41.3}, "LDA against r²SCAN+rVV10": {"on_each_member's_sign": {"agree": 2, "disagree": 0}, "on_each_pair's_order": {"agree": 1, "disagree": 0}, "mean_difference": -0.05, "mean_absolute_difference_as_percent_of_the_mean_size": 0.1, "mean_absolute_difference_in_changes_between_members_as_percent_of_their_mean_size": 0.2}}}, {"quantity": "the gap, in eV", "methods_and_checks": ["DFT in VASP at 0 K, in small ordered cells, from structures that the learned potential PET-MAD proposed. Each functional has its own relaxations, but for the hybrids and any G₀W₀, which are on the r²SCAN+rVV10 structures. Of the checks against measurements that bear on such cells, HSE06 passed 1 and missed none, as the members' records say. A doped cell is one arrangement in one shape of cell, either of which can decide the sign of a change."], "members": [{"member": "(101)", "r²SCAN+rVV10": 2.23, "PBEsol": 1.88, "LDA": 1.84, "HSE06": 3.44, "dielectric-dependent hybrid": 3.14}, {"member": "(110)", "note": "Its own record lists a doubt.", "r²SCAN+rVV10": 2.47, "PBEsol": 2.14, "LDA": 2.11, "HSE06": 3.67, "dielectric-dependent hybrid": 3.43}], "agreement": {"margin": 0.02, "all methods": {"on_each_member's_sign": {"agree": 2, "disagree": 0}, "on_each_pair's_order": {"agree": 1, "disagree": 0}}, "PBEsol against r²SCAN+rVV10": {"on_each_member's_sign": {"agree": 2, "disagree": 0}, "on_each_pair's_order": {"agree": 1, "disagree": 0}, "mean_difference": -0.34, "mean_absolute_difference_as_percent_of_the_mean_size": 14.5, "mean_absolute_difference_in_changes_between_members_as_percent_of_their_mean_size": 8.3}, "LDA against r²SCAN+rVV10": {"on_each_member's_sign": {"agree": 2, "disagree": 0}, "on_each_pair's_order": {"agree": 1, "disagree": 0}, "mean_difference": -0.375, "mean_absolute_difference_as_percent_of_the_mean_size": 16.0, "mean_absolute_difference_in_changes_between_members_as_percent_of_their_mean_size": 12.5}, "HSE06 against r²SCAN+rVV10": {"on_each_member's_sign": {"agree": 2, "disagree": 0}, "on_each_pair's_order": {"agree": 1, "disagree": 0}, "mean_difference": 1.2, "mean_absolute_difference_as_percent_of_the_mean_size": 51.3, "mean_absolute_difference_in_changes_between_members_as_percent_of_their_mean_size": 4.2}, "dielectric-dependent hybrid against r²SCAN+rVV10": {"on_each_member's_sign": {"agree": 2, "disagree": 0}, "on_each_pair's_order": {"agree": 1, "disagree": 0}, "mean_difference": 0.935, "mean_absolute_difference_as_percent_of_the_mean_size": 39.8, "mean_absolute_difference_in_changes_between_members_as_percent_of_their_mean_size": 20.8}}}]}